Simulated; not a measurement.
{"series": "(CH3)3CN* → CH3C(CH2)(CH3)N* + H*, on the clean faces of conductors", "what_changes": "the face", "about": "These values are gathered from the members' own records, and the series may have further members that aren't given here. A pair of members is compared in the methods that have both. The methods disagree on it if two put it in opposite orders, each by more than any stated margin, and it's otherwise too close to tell if one is within that margin. Signs are counted likewise. A percentage is null where the mean size is within the margin. Agreement between methods doesn't show that they're right.", "quantities": [{"quantity": "the reaction's energy, in eV", "methods_and_checks": ["Plane-wave PAW DFT. rev-vdW-DF2 made the structures and vibrations, from starts that learned potentials proposed, and r²SCAN+rVV10, optB88-vdW and RPBE are single points on those structures. optB88-vdW is close kin to rev-vdW-DF2, so their agreement shows little, and RPBE has no dispersion, so it binds large fragments too weakly. A star marks what is adsorbed. Each fragment is alone in its cell on a clean face, where a film that grows is crowded and rough. Energies are electronic, with no zero-point energy unless they say so. Against 9 binding energies of H, O and small molecules on Ru, Rh and Ir, derived from measurements, the mean absolute error was 0.33 eV (29% of the mean size) in rev-vdW-DF2, 0.49 (43%) in r²SCAN+rVV10, 0.33 (29%) in optB88-vdW and 0.29 (25%) in RPBE. In rev-vdW-DF2, all of them were too strong. RPBE's error is mostly that of NH₃ and two alkanes, which it binds too weakly or not at all. In rev-vdW-DF2, 7 differences between them of over 0.2 eV (0.61 on average) were 25% off, and 100% had the right sign. So rev-vdW-DF2 missed our pass mark (0.2 eV and 25%, with differences under 50% off and 85% right in sign). Trends between faces are barely tested. No measured case had a halogen, a precursor or a large ligand, or was on Mo or a compound."], "members": [{"member": "Al₃Ta(110)", "rev-vdW-DF2": 0.88, "r²SCAN+rVV10": 1.02, "optB88-vdW": 0.87, "RPBE": 0.98}, {"member": "Mo(110)", "rev-vdW-DF2": -0.26, "r²SCAN+rVV10": -0.32, "optB88-vdW": -0.15, "RPBE": -0.01}, {"member": "Mo(111)", "rev-vdW-DF2": -0.18, "r²SCAN+rVV10": -0.28, "optB88-vdW": -0.11, "RPBE": -0.01}, {"member": "Mo(321)", "rev-vdW-DF2": -0.69, "r²SCAN+rVV10": -0.79, "optB88-vdW": -0.62, "RPBE": -0.28}, {"member": "Mo₃Si(110)", "rev-vdW-DF2": 0.27, "r²SCAN+rVV10": 0.25, "optB88-vdW": 0.37, "RPBE": 0.46}, {"member": "Mo₅Si₃(110)", "rev-vdW-DF2": 0.05, "r²SCAN+rVV10": 0.02, "optB88-vdW": 0.08, "RPBE": 0.12}, {"member": "TaSi₂(10-12)", "rev-vdW-DF2": -0.34, "r²SCAN+rVV10": -0.49, "optB88-vdW": -0.32, "RPBE": -0.21}, {"member": "W(110)", "rev-vdW-DF2": -0.32, "r²SCAN+rVV10": -0.48, "optB88-vdW": -0.18, "RPBE": -0.12}, {"member": "hexagonal MoSi₂(10-11)", "rev-vdW-DF2": 0.22, "r²SCAN+rVV10": 0.11, "optB88-vdW": 0.25, "RPBE": 0.37}, {"member": "tetragonal MoSi₂(110)", "rev-vdW-DF2": 0.5, "r²SCAN+rVV10": 0.62, "optB88-vdW": 0.52, "RPBE": 0.68}, {"member": "tetragonal MoSi₂(112)", "note": "CH3C(CH2)(CH3)N* moves an atom of the slab by 0.76 Å, so it doesn't simply lie on the face as that was cut.", "rev-vdW-DF2": -0.4, "r²SCAN+rVV10": -0.52, "optB88-vdW": -0.41, "RPBE": -0.38}, {"member": "tetragonal WSi₂(112)", "rev-vdW-DF2": -0.52, "r²SCAN+rVV10": -0.66, "optB88-vdW": -0.52, "RPBE": -0.52}, {"member": "β-Mo₂N(001)", "rev-vdW-DF2": -0.08, "r²SCAN+rVV10": -0.05, "optB88-vdW": 0.02, "RPBE": 0.13}, {"member": "ε-TaN(10-11)", "rev-vdW-DF2": -0.48, "r²SCAN+rVV10": -0.53, "optB88-vdW": -0.47, "RPBE": -0.33}], "agreement": {"margin": 0.05, "all methods but RPBE": {"on_each_member's_sign": {"agree": 12, "disagree": 0, "too_close_to_tell": 2}, "on_each_pair's_order": {"agree": 81, "disagree": 0, "too_close_to_tell": 10}}, "all methods": {"on_each_member's_sign": {"agree": 10, "disagree": 1, "too_close_to_tell": 3}, "on_each_pair's_order": {"agree": 77, "disagree": 2, "too_close_to_tell": 12}}, "r²SCAN+rVV10 against rev-vdW-DF2": {"on_each_member's_sign": {"agree": 12, "disagree": 0, "too_close_to_tell": 2}, "on_each_pair's_order": {"agree": 82, "disagree": 0, "too_close_to_tell": 9}, "mean_difference": -0.0536, "mean_absolute_difference_as_percent_of_the_mean_size": 25.6, "mean_absolute_difference_in_changes_between_members_as_percent_of_their_mean_size": 21.3}, "optB88-vdW against rev-vdW-DF2": {"on_each_member's_sign": {"agree": 12, "disagree": 0, "too_close_to_tell": 2}, "on_each_pair's_order": {"agree": 86, "disagree": 0, "too_close_to_tell": 5}, "mean_difference": 0.0486, "mean_absolute_difference_as_percent_of_the_mean_size": 13.9, "mean_absolute_difference_in_changes_between_members_as_percent_of_their_mean_size": 11.4}, "RPBE against rev-vdW-DF2": {"on_each_member's_sign": {"agree": 10, "disagree": 1, "too_close_to_tell": 3}, "on_each_pair's_order": {"agree": 82, "disagree": 2, "too_close_to_tell": 7}, "mean_difference": 0.159, "mean_absolute_difference_as_percent_of_the_mean_size": 43.0, "mean_absolute_difference_in_changes_between_members_as_percent_of_their_mean_size": 22.5}}}, {"quantity": "the barrier, as the rise from the reactants to the highest of them, the top and the products, in eV", "methods_and_checks": ["Plane-wave PAW DFT. rev-vdW-DF2 made the structures and vibrations, from starts that learned potentials proposed, and r²SCAN+rVV10, optB88-vdW and RPBE are single points on those structures. optB88-vdW is close kin to rev-vdW-DF2, so their agreement shows little, and RPBE has no dispersion, so it binds large fragments too weakly. A star marks what is adsorbed. Each fragment is alone in its cell on a clean face, where a film that grows is crowded and rough. Energies are electronic, with no zero-point energy unless they say so. Against 15 barriers of small molecules on Ru, Rh, Ir and NiAl, derived from measurements (three are those of functionals that match molecular beams, one of them RPBE), the mean absolute error was 0.41 eV (46% of the mean size) in rev-vdW-DF2, 0.50 (55%) in r²SCAN+rVV10, 0.35 (39%) in optB88-vdW and 0.16 (18%) in RPBE. On average rev-vdW-DF2 put the 7 from the gas 0.56 eV (77%) too low, the 5 splittings on the surface 0.29 eV (31%) too low and the 3 recombinations 0.28 eV (22%) too high. In rev-vdW-DF2, 29 differences between them of over 0.2 eV (0.87 on average) were 58% off, and 86% had the right sign. So rev-vdW-DF2 missed our pass mark (0.2 eV and 25%, with differences under 50% off and 85% right in sign). RPBE met it. Trends between faces are barely tested. No measured case had a halogen, a precursor or a large ligand, or was on Mo or a silicide."], "members": [{"member": "Al₃Ta(110)", "rev-vdW-DF2": 1.87, "r²SCAN+rVV10": 1.98, "optB88-vdW": 1.96, "RPBE": 2.02}, {"member": "Mo(110)", "rev-vdW-DF2": 0.86, "r²SCAN+rVV10": 0.9, "optB88-vdW": 0.95, "RPBE": 1.01}, {"member": "Mo(111)", "rev-vdW-DF2": 0.64, "r²SCAN+rVV10": 0.65, "optB88-vdW": 0.73, "RPBE": 0.81}, {"member": "Mo(321)", "rev-vdW-DF2": 0.8, "r²SCAN+rVV10": 0.88, "optB88-vdW": 0.88, "RPBE": 1.24}, {"member": "Mo₃Si(110)", "rev-vdW-DF2": 1.34, "r²SCAN+rVV10": 1.39, "optB88-vdW": 1.42, "RPBE": 1.47}, {"member": "Mo₅Si₃(110)", "rev-vdW-DF2": 1.62, "r²SCAN+rVV10": 1.71, "optB88-vdW": 1.66, "RPBE": 1.77}, {"member": "TaSi₂(10-12)", "note": "The top moves an atom of the slab by 0.85 Å, so it doesn't simply lie on the face as that was cut.", "rev-vdW-DF2": 1.6, "r²SCAN+rVV10": 1.63, "optB88-vdW": 1.68, "RPBE": 1.85}, {"member": "W(110)", "rev-vdW-DF2": 0.85, "r²SCAN+rVV10": 0.87, "optB88-vdW": 0.95, "RPBE": 0.98}, {"member": "hexagonal MoSi₂(10-11)", "note": "The top moves an atom of the slab by 1.24 Å, so it doesn't simply lie on the face as that was cut.", "rev-vdW-DF2": 1.72, "r²SCAN+rVV10": 1.76, "optB88-vdW": 1.82, "RPBE": 2.03}, {"member": "tetragonal MoSi₂(110)", "rev-vdW-DF2": 1.11, "r²SCAN+rVV10": 1.22, "optB88-vdW": 1.21, "RPBE": 1.27}, {"member": "tetragonal MoSi₂(112)", "note": "CH3C(CH2)(CH3)N* moves an atom of the slab by 0.76 Å, so it doesn't simply lie on the face as that was cut.", "rev-vdW-DF2": 1.81, "r²SCAN+rVV10": 1.79, "optB88-vdW": 1.91, "RPBE": 1.85}, {"member": "tetragonal WSi₂(112)", "rev-vdW-DF2": 1.68, "r²SCAN+rVV10": 1.56, "optB88-vdW": 1.67, "RPBE": 1.69}, {"member": "β-Mo₂N(001)", "rev-vdW-DF2": 0.8, "r²SCAN+rVV10": 0.85, "optB88-vdW": 0.88, "RPBE": 0.95}, {"member": "ε-TaN(10-11)", "rev-vdW-DF2": 1.1, "r²SCAN+rVV10": 1.16, "optB88-vdW": 1.19, "RPBE": 1.22}], "agreement": {"margin": 0.05, "all methods but RPBE": {"on_each_member's_sign": {"agree": 14, "disagree": 0}, "on_each_pair's_order": {"agree": 77, "disagree": 2, "too_close_to_tell": 12}}, "all methods": {"on_each_member's_sign": {"agree": 14, "disagree": 0}, "on_each_pair's_order": {"agree": 73, "disagree": 6, "too_close_to_tell": 12}}, "r²SCAN+rVV10 against rev-vdW-DF2": {"on_each_member's_sign": {"agree": 14, "disagree": 0}, "on_each_pair's_order": {"agree": 78, "disagree": 2, "too_close_to_tell": 11}, "mean_difference": 0.0393, "mean_absolute_difference_as_percent_of_the_mean_size": 4.7, "mean_absolute_difference_in_changes_between_members_as_percent_of_their_mean_size": 12.3}, "optB88-vdW against rev-vdW-DF2": {"on_each_member's_sign": {"agree": 14, "disagree": 0}, "on_each_pair's_order": {"agree": 81, "disagree": 0, "too_close_to_tell": 10}, "mean_difference": 0.0793, "mean_absolute_difference_as_percent_of_the_mean_size": 6.3, "mean_absolute_difference_in_changes_between_members_as_percent_of_their_mean_size": 5.3}, "RPBE against rev-vdW-DF2": {"on_each_member's_sign": {"agree": 14, "disagree": 0}, "on_each_pair's_order": {"agree": 76, "disagree": 4, "too_close_to_tell": 11}, "mean_difference": 0.169, "mean_absolute_difference_as_percent_of_the_mean_size": 13.3, "mean_absolute_difference_in_changes_between_members_as_percent_of_their_mean_size": 21.7}}}]}